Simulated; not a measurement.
{"formula": "MgB3O3(OH)5·5H2O", "space_group": "P-1", "property": "effective masses", "method": {"name": "r²SCAN+rVV10 without spin–orbit coupling or phonons, as the bare bands' conductivity masses, averaged over each edge's carriers at 300 K", "program": "The DFT code and BoltzTraP2 26.3.1", "known_error": "We have no test on bands as narrow as its holes', whose masses depend strongly on the functional, and whose real carriers often hop as small polarons, while in our tests the electrons' masses of 12 semiconductors were 8% off HSE06's."}, "notes": ["A carrier's mass is the harmonic mean over directions.", "The distance to the next band is the least at one k-point, among the states within 0.1 eV of the edge.", "A density-of-states mass gives the effective density of states at 300 K, and can lie under the conductivity mass where a band isn't parabolic.", "Values are capped at 50 mₑ. A heavier mass is only rough, and the interpolation's noise can make it far too light.", "Coordinates of k are in the reciprocal axes of the conventional cell.", "The remaining notes are on the crystal's structure and ground state.", "The gap in r²SCAN+rVV10 is typically 20 to 30% too narrow, by our tests."], "caution": "The crystal's structure or ground state is in some doubt; see the notes after the results.", "values": {"electron_mass_mₑ": 0.55, "electron_masses_by_direction_mₑ": {"at 13° from the normal to the bc plane": 0.54, "at 10° from [011]": 0.55, "at 14° from [01−1]": 0.56}, "electron_density_of_states_mass_mₑ": 0.55, "effective_density_of_conduction_states_at_300_K_per_cm3": 1e+19, "conduction_bottom_at": "Γ", "distance_to_the_next_conduction_band_eV": 1.54, "hole_mass_mₑ": 13, "hole_masses_by_direction_mₑ": {"at 3° from a": 4.9, "at 10° from the normal to the ac plane": "over 50", "at 11° from the normal to the ab plane": "over 50"}, "hole_density_of_states_mass_mₑ": 12, "effective_density_of_valence_states_at_300_K_per_cm3": 1e+21, "valence_top_at": "zone-boundary point k = (0.5, −0.5, 0)", "distance_to_the_next_valence_band_eV": 0.01}, "structure": {"cell": {"a": 6.376, "b": 8.246, "c": 10.443, "alpha": 105.75, "beta": 99.14, "gamma": 109.24}, "sites": [["Mg", "2i", 0.1958, 0.3463, 0.2689], ["H", "2i", 0.0419, 0.7226, 0.19], ["H", "2i", 0.0292, 0.297, 0.4659], ["H", "2i", 0.0819, 1.0179, 0.8743], ["H", "2i", 0.1364, 0.5468, 0.7599], ["H", "2i", 0.1737, 0.2508, 0.7664], ["H", "2i", 0.146, 0.9044, 0.4017], ["H", "2i", 0.1947, 0.0271, 0.1647], ["H", "2i", 0.1824, 0.7269, -0.0005], ["H", "2i", 0.2294, 0.2285, 0.4788], ["H", "2i", 0.2441, 0.5227, 0.0819], ["H", "2i", 0.2898, 0.3373, 0.0295], ["H", "2i", 0.3177, 0.6883, 0.4536], ["H", "2i", 0.377, 0.5336, 0.616], ["H", "2i", 0.4239, 0.7055, 0.3281], ["H", "2i", 0.4054, 0.1216, 1.028], ["B", "2i", 0.3064, 0.9833, 0.6027], ["B", "2i", 0.3522, 0.7678, 0.7265], ["B", "2i", 0.4957, 0.8835, 0.1456], ["O", "2i", 0.0492, 0.2897, 0.7427], ["O", "2i", 0.0743, 0.0721, 0.1826], ["O", "2i", 0.1431, 0.6681, 0.7641], ["O", "2i", 0.1937, 0.3327, 0.4697], ["O", "2i", 0.213, 0.3999, 0.0875], ["O", "2i", 0.2434, 0.0151, 0.4826], ["O", "2i", 0.2573, 0.7417, 0.0927], ["O", "2i", 0.2659, 0.8091, 0.6001], ["O", "2i", 0.3331, 0.6186, 0.3661], ["O", "2i", 0.3614, 0.1553, 0.9468], ["O", "2i", 0.4064, 0.1318, 0.7218], ["O", "2i", 0.4755, 0.6493, 0.6907], ["O", "2i", 0.4901, 0.0636, 0.1655]], "relaxed_in": "r²SCAN+rVV10", "starting_structure": "a measured one from the Crystallography Open Database"}, "ground_state": {"method": "r²SCAN+rVV10", "program": "dft", "energy_above_hull_meV_per_atom": 0, "magnetic_order": "none"}, "notes_on_the_results": {"notes": ["Holes, whose edge lies at the zone-boundary point k = (0.5, −0.5, 0): 4.86 mₑ at 3° from a, 51 at 10° from the normal to the ac plane and 220 at 11° from the normal to the ab plane, with a harmonic mean of 13.0. Their density-of-states mass, with all bands and valleys, is 11.7 mₑ. At the edge's own wavevector, the next band lies 0.10 eV lower. Among the states within 0.1 eV of the edge, that vertical distance falls to about 0.01 eV.", "The remaining notes are on the crystal's structure and ground state.", "Learned potentials relaxed some other structures of this formula and put them higher, and DFT didn't calculate them, so one may still be lower."]}, "run_times": {"this_property": ["r²SCAN+rVV10 single point with band energies, 5 runs (64 atoms, 24 k-points): from 21 s (bands at 62 k-points) to 59 s (bands at 301 k-points) on 16 vCPUs (AMD EPYC), summing to 3.5 min.", "BoltzTraP2, band interpolation and Boltzmann transport (64 atoms, 5 bands, 535 irreducible k-points): 5 s on 4 vCPUs (Intel Xeon).", "Together these used 57 vCPU-minutes."]}}